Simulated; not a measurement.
{"formula": "LaV3O9", "space_group": "P2_1/m", "property": "point defect", "of": {"defect": "Mg on La's site"}, "method": {"name": "HSE06 supercell at one k-point, with the atoms held where r²SCAN left them after a search in PBEsol, and corrected for its size", "program": "VASP 6.6.1, with our DFT code for the band gap and the permittivities, and pydefect 0.10.1 for the correction", "known_error": "Only two deep acceptors' levels were checked, which were 0.06 and 0.13 eV deeper than measured."}, "notes": ["Charges from +3 to −1 were calculated, in a supercell of 78 atoms whose images lie 9.5 Å apart. There, at one mean-value k-point, away from Γ, VASP relaxed 18 defect structures with PBEsol, and then, with r²SCAN, the best at each charge that the defect held. A relaxation stops, often at its first step in the second functional, once it is predicted to gain under 4 meV more in the first or 8 meV in the second, and that gain is counted. One that runs out of steps may have up to 50 meV left. The size correction (after Kumagai and Oba) uses a static permittivity of 10 to 20 by axis.", "In such a compound of V, HSE06's gap may be too wide as well as too narrow, and the levels' depths err with it.", "The remaining notes are on the crystal's structure and ground state.", "In our tests on thirteen oxides of pentavalent V, the gap in r²SCAN was from 13% narrower than the measured one to 30% wider, and more often wider."], "caution": "Some of these results are doubtful; see the notes after them.", "values": {"host_band_gap_eV": 4.2, "stable_charges": [1, -1], "transition_levels": [{"charges": "+1/-1", "above_valence_band_eV": 1.37, "below_conduction_band_eV": 2.83}]}, "structure": {"cell": {"a": 4.974, "b": 9.489, "c": 7.44, "beta": 100.25}, "sites": [["La", "2e", 0.0784, 0.25, 0.0009], ["V", "2e", 0.7358, 0.25, 0.3487], ["V", "4f", 0.4441, 0.5725, 0.3011], ["O", "2e", 0.0654, 0.25, 0.3532], ["O", "2e", 0.6141, 0.25, 0.125], ["O", "2e", 0.7165, 0.25, 0.723], ["O", "4f", 0.2227, 0.0089, 0.1442], ["O", "4f", 0.2817, 0.1096, 0.7815], ["O", "4f", 0.3883, 0.5926, 0.5598]], "relaxed_in": "r²SCAN", "starting_structure": "a calculated one from the Materials Project"}, "ground_state": {"method": "r²SCAN", "program": "our DFT code", "energy_above_hull_meV_per_atom": 14, "magnetic_order": "none"}, "notes_on_the_results": {"notes": ["VASP then ran HSE06 on four of the defect's structures and on the perfect cell, with the atoms held. Those are the states that were stable in r²SCAN or might become so, and the hybrid hasn't tested any other charge. The valence-band top is the perfect cell's highest level, moved by r²SCAN's step from its k-point to the true top, and the gap of 4.2 eV is HSE06's by our DFT code.", "As the Fermi level rises through the gap, the defect's charge goes from +1 to −1. (+1/−1) lies 1.37 eV above the valence-band top and 2.83 eV below the conduction-band bottom. It takes more than one electron at once (negative U), and there the charge 0 lies 0.56 eV higher.", "Counting from the valence-band top, the study from r²SCAN's energies, in the same gap, has (+1/−1) at 1.36 eV.", "At a charge of −1, it has 6 O at 2.04 to 2.56 Å, where La had 10 O at 2.46 to 2.98 Å (of which 4 O are now 2.91 to 3.38 Å away), and lies 0.6 Å off the site. At a charge of +1, it has 6 O at 2.04 to 2.20 Å, where La had 10 O at 2.46 to 2.98 Å (of which 4 O are now 3.40 to 3.65 Å away), and lies 0.9 Å off the site.", "At a charge of +1, HSE06 leaves a force of 1.1 eV/Å, net of any in the perfect cell, on an atom, so that state might gain up to some tenths of an eV by relaxing.", "Places off the site weren't searched at a charge of −1, and so small an ion may lie lower at one. This Mg has no valence electron left to give once the defect's charge is −1, so at +1 the further holes are on the host's atoms, some of which may have formed a new bond. Only the nearest neighbours are listed, so longer bonds may be left out."]}, "run_times": {"this_property": ["Our DFT code, r²SCAN single point (26 atoms, 24 k-points): 10 s on 4 vCPUs (AMD EPYC).", "Our DFT code, HSE06 single point with band energies (26 atoms, 24 k-points, bands at 3 k-points): 2.2 min on 16 vCPUs (AMD EPYC).", "Our DFT code, r²SCAN single point with band energies (26 atoms, 63 k-points, bands at 4 k-points): 9 s on 16 vCPUs (AMD EPYC).", "Our DFT code, r²SCAN DFPT Γ-point phonons, permittivity and Born charges with their ground state (26 atoms, 48 k-points, further k-points of its own for the field's response): 98 s on 16 vCPUs (AMD EPYC).", "pydefect, finite-size charge corrections, 32 runs: 1 to 6 s each on 4 vCPUs (AMD EPYC), summing to 99 s.", "Its runs, timed or not, include those on the perfect crystal, and the semilocal search for the defect's structures."]}}